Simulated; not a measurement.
{"formula": "LiPu2Cl6", "space_group": "P2_1/c", "property": "band gap", "method": {"name": "HSE06, without phonons or spin–orbit coupling", "program": "dft", "known_error": "We have no test on such magnets, and in our tests on four magnetic dioxides of actinides HSE06 missed the measured gap by 0.3 eV on average."}, "notes": ["HSE06 with spin–orbit coupling isn't set up here for magnets.", "Spin–orbit coupling, which is left out, splits a partly filled f shell, and may change this gap markedly.", "The remaining notes are on the crystal's structure and ground state.", "A partly filled 5f shell has several states in r²SCAN, and a calculation can end in one that is up to 0.1 eV per atom above the lowest, with another gap and another ranking of the magnetic orders. In our tests, r²SCAN's volumes for metals with moments on plutonium ran from 6% too small to 10% too large. In our tests, r²SCAN put plutonium's dihalides, Pu₂Cl₅ and Pu₂Br₅ 50 to 150 meV per atom below mixtures of the metal and the trihalide. That is doubtful, since a study of the phase diagram of Pu and PuCl₃ found no lower chloride (Los Alamos report LADC-5728).", "The ground state's moments on plutonium are the spins alone, without the orbital moments that spin–orbit coupling brings. The real moments on plutonium, and their order, may be quite different, and in many such metals they vanish.", "DFT can miss strong correlation in the 5f bands of plutonium, so the real states at the Fermi level may be quite different.", "Without a U, r²SCAN+rVV10 can turn an insulating oxide or halide with moments into a metal.", "r²SCAN+rVV10 can give a metal moments that are too large, or that the real one lacks, and can choose the wrong order."], "caution": "The crystal's structure or ground state is in some doubt; see the notes after the results.", "values": {"band_gap_eV": 0.32, "gap_type": "direct", "valence_top_at": "Γ", "conduction_bottom_at": "Γ", "least_direct_gap_eV": 0.32, "band_gap_with_spin_orbit_eV": null}, "structure": {"cell": {"a": 6.178, "b": 7.481, "c": 10.764, "beta": 124.07}, "sites": [["Li", "2a", 0, 0, 0], ["Pu", "4e", 0.283, 0.1169, 0.7412], ["Cl", "4e", 0.1399, 0.0316, 0.2595], ["Cl", "4e", 0.2101, 0.6885, 0.0606], ["Cl", "4e", 0.3949, 0.1633, 0.0586]], "relaxed_in": "r²SCAN+rVV10", "starting_structure": "a calculated one from the Alexandria database"}, "ground_state": {"method": "r²SCAN+rVV10", "program": "dft", "energy_above_hull_meV_per_atom": 13, "band_gap_eV": 0.0, "band_gap_with_spin_orbit_eV": 0.0, "magnetic_order": "ferromagnetic"}, "notes_on_the_results": {"notes": ["Both edges belong to the majority spin.", "The remaining notes are on the crystal's structure and ground state.", "The crystal's relaxation moved far from the starting structure."]}, "run_times": {"this_property": ["HSE06 single point with band energies, 2 runs (18 atoms, 36 k-points, spin-polarised): 47 min (bands at 5 k-points) and 91 min (bands at 11 k-points) on 16 vCPUs (Intel Xeon).", "HSE06 single point with band energies (18 atoms, 36 k-points, bands at 11 k-points, spin-polarised): 70 min on 32 vCPUs (Intel Xeon).", "PBEsol+U single point, 2 runs (18 atoms, 8 k-points, spin-polarised): 34 s to 2.0 min each on 4 vCPUs (Intel Xeon).", "PBEsol+U search for the lowest filling of the orbitals (18 atoms, 8 k-points, spin-polarised, light settings): 7.2 min on 4 vCPUs (Intel Xeon).", "Together these used 75 vCPU-hours."]}}